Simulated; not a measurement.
{"molecule": "CF2Br", "what": "The cross section and rate for the ionisation of bromodifluoromethyl radical by electrons, with its polarisability, in the gas", "formula": "CBrF2", "about": "Each species is calculated as one molecule in vacuum, in its lowest form found. Molecules are chosen to fill series, and some have never been made.", "series": ["The ions of MF2Br, in the gas", "The ions of CBrX2, in the gas", "The ions of CF2X, in the gas", "The ions of CFₙBr, in the gas", "The ions of CF₃₋ₙBrₙ, in the gas", "The ions of CF2Brₙ, in the gas"], "method": {"structure": "The lowest form found of the neutral, a doublet, from starts that the learned potential OrbMol-v2 proposed. It was relaxed in ωB97X-D3(BJ), in PySCF.", "cross_section": "The binary-encounter-Bethe (BEB) model of Kim and Rudd (Phys. Rev. A 50, 3954), a formula with no fitted constant, on the binding and kinetic energies of Hartree–Fock orbitals from PySCF 2.15.1. Those are in def2-TZVP. The level with the largest share (82%) of the orbital that ωB97X-D3(BJ)'s ion lacks is moved to ωB97M-V's vertical ionisation energy, as is any that lies above that, and the others keep Hartree–Fock's energies, which are often too deep. The rates depend strongly on those levels, so they're rougher than the peak. It's the total over all the ions that a collision gives, but leaves out excitation followed by autoionisation. Orbitals of like energies are listed together. Atoms beyond Ne have that basis uncontracted, and SBKJC core potentials, after Huo and Kim (Chem. Phys. Lett. 319, 576). Ionisation from those cores is left out.", "on_G₀W₀'s_levels": "The same sum, on ωB97X-D3(BJ)'s orbitals in that basis, with their binding energies from PySCF's G₀W₀ (density-fitted, by analytic continuation), and with no level moved. Each estimates a band of the photoelectron spectrum, without spin–orbit coupling, though beyond about 20 eV a real band often breaks up into satellites. Levels that DFT puts deeper than 40 eV only keep DFT's energies, and are marked so. A level's make-up is Löwdin's, in the free atoms' orbitals. Each spin has levels of its own, which only roughly stand for the ion's multiplets.", "dipole_and_polarisability": "ωB97M-V without its VV10 term, in PySCF, with all electrons in x2c-TZVPPall and diffuse functions. The polarisability is the electronic part alone, from the dipole in small static fields."}, "checks_against_measurements": ["On 13 measured peak cross sections of main-group molecules (etchants, CO2 and halides of Si, Ga, Ge and Sn), BEB on Hartree–Fock's levels is off by a mean of 1.54 Å² (20.6%), and it misses the limits that were set beforehand (20% in values, 50% in their differences, and 85% of those with the right sign). Its mean signed error is -9.8%, and its largest is 3.71 Å². Its differences between related molecules are 38% off, and 10 of the 11 that are clearly not zero have the right sign. On those 13, BEB on G₀W₀'s levels is off by 22.7%, and misses the limits too. On 7 more (alcohols, oxides of nitrogen and C2H2), which are too few to judge, the two are off by 12.5% and 20.6%, or 16.1% and 19.5% with a rough value for SiMe4.", "The rates, and the cross sections away from the peak, aren't checked.", "On 240 measured photoelectron bands up to 20 eV, of 50 small closed-shell molecules with no metal (matched in order), G₀W₀ is off by a mean of 0.24 eV (1.6%) and at most 1.0 eV, which passes the limit of 3% that was set beforehand. On 58 measured first bands of closed shells, many with heavy atoms, G₀W₀ is off by a mean of 0.15 eV (1.3%) and at most 0.5 eV, which passes the limit of 3% that was set beforehand. Radicals' aren't checked.", "On 16 measured polarisabilities (of hydrides, halides, three metallocenes and OsO4), ωB97M-V is off by a mean of 0.31 Å³ (3.6%), which passes the limit of 6% that was set beforehand, as do its trends. It had no case like this one, so this counts as unchecked."], "vertical_ionisation_energy_eV": {"ωB97M-V": 9.62, "PBE0-D3(BJ)": 9.8, "r²SCAN-D4": 9.72, "B2GP-PLYP-D3(BJ)": 9.74, "CCSD(T)": 9.68}, "Hartree–Fock_orbitals_[binding_eV,kinetic_eV,electrons]": [[11.2, 39.1, 1, "moved to the ionisation energy"], [12.3, 20.6, 3], [13.3, 37.0, 1], [15.6, 45.3, 1], [16.8, 56.3, 1], [18.6, 90.5, 3], [19.7, 88.8, 1], [20.3, 75.7, 1], [21.2, 68.2, 2], [22.1, 69.3, 1], [22.2, 79.0, 2], [25.0, 74.1, 1], [25.9, 68.6, 1], [29.9, 21.2, 1], [30.4, 25.0, 1], [45.0, 105.7, 2], [46.8, 95.7, 2], [312.2, 436.4, 2], [717.3, 1013.4, 4]], "BEB_cross_section_Å²": {"10 eV": 0.0237, "12 eV": 0.156, "15 eV": 0.796, "20 eV": 1.97, "30 eV": 4.04, "50 eV": 6.1, "70 eV": 6.76, "100 eV": 6.85, "200 eV": 5.8, "500 eV": 3.61, "1000 eV": 2.24}, "its_peak": {"eV": 88, "Å²": 6.89}, "BEB_rate_coefficient_for_Maxwellian_electrons_m³_per_s": {"kT = 2 eV": {"value": 1.2e-16, "with_the_methods'_highest_and_lowest_ionisation_energies": [1.1e-16, 1.2e-16]}, "kT = 3 eV": {"value": 1.1e-15, "with_the_methods'_highest_and_lowest_ionisation_energies": [1e-15, 1.1e-15]}, "kT = 5 eV": {"value": 7.3e-15, "with_the_methods'_highest_and_lowest_ionisation_energies": [7.2e-15, 7.3e-15]}, "kT = 10 eV": {"value": 4.1e-14, "with_the_methods'_highest_and_lowest_ionisation_energies": [4e-14, 4.1e-14]}}, "on_G₀W₀'s_levels": {"G₀W₀_levels_[binding_eV,kinetic_eV,electrons,make-up]": [[9.9, 52.3, 1, "36% C 2p, 30% Br 4p"], [11.9, 22.8, 3, "93% Br 4p"], [12.4, 30.1, 1, "78% Br 4p"], [14.8, 56.0, 1, "43% F 2p, 39% Br 4p"], [15.3, 61.2, 1, "50% F 2p, 32% Br 4p"], [16.3, 91.3, 3, "98% F 2p"], [17.0, 89.2, 1, "99% F 2p"], [18.2, 71.2, 1, "79% F 2p"], [18.9, 59.8, 2, "58% F 2p"], [19.1, 66.8, 1, "69% F 2p, 26% C 2p"], [20.2, 81.2, 2, "78% F 2p"], [22.8, 76.5, 2, "56% F 2p"], [26.3, 21.1, 2, "70% Br 4s"], [38.8, 106.4, 2, "82% F 2s"], [40.5, 94.8, 2, "72% F 2s"], [285.6, 435.9, 2, "100% C 1s", "DFT's"], [675.5, 1012.8, 4, "100% F 1s", "DFT's"]], "BEB_cross_section_Å²": {"10 eV": 0.00336, "12 eV": 0.121, "15 eV": 0.852, "20 eV": 2.23, "30 eV": 4.63, "50 eV": 6.89, "70 eV": 7.59, "100 eV": 7.66, "200 eV": 6.45, "500 eV": 4.0, "1000 eV": 2.48}, "its_peak": {"eV": 87, "Å²": 7.71}, "BEB_rate_coefficient_for_Maxwellian_electrons_m³_per_s": {"kT = 2 eV": 1.2e-16, "kT = 3 eV": 1.1e-15, "kT = 5 eV": 8.1e-15, "kT = 10 eV": 4.6e-14}, "agreement": "Its first level, at 9.93 eV, is 3% above ωB97M-V's vertical ionisation energy without its spin–orbit shift. Its peak is 12% above that on Hartree–Fock's levels, and its rate at kT = 3 eV is 7% above theirs."}, "in_ωB97M-V": {"dipole_moment_D": 0.5, "mean_polarisability_Å³": 5.67}, "atoms_in_ωB97X-D3(BJ)_Å": "C 0.000 0.000 0.000; F -0.622 -1.143 -0.221; F -0.814 1.014 -0.228; Br 0.897 0.085 1.664", "run_times": ["ωB97X-D3(BJ) relaxations of a neutral species, with its vibrations, and its single points in four functionals and with spin–orbit coupling, and its ions at that structure, its Hartree–Fock orbitals and its dipole in small fields, in PySCF (4 atoms): 226 s on 4 vCPUs (AMD EPYC).", "ωB97X-D3(BJ) single points of a neutral and its cation, with the neutral's Hartree–Fock orbitals and G0W0 levels, in PySCF (4 atoms): 30 s on 4 vCPUs (AMD EPYC)."]}